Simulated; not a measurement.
{"formula": "Sc2Fe3Si4", "space_group": "P2_1/c", "property": "Bader charges", "method": {"name": "r²SCAN, with Bader's analysis of the density", "program": "our DFT code", "known_error": "In our tests on over 100 crystals, our DFT code's and VASP's mean charges of an element differed by 0.01 e in the median, and by about 0.3 e at most, in perchlorates, where our DFT code's match a calculation with all the electrons."}, "notes": ["Sites are numbered by element in the order of the structure's list, and are given only where an element's atoms differ by 0.05 e or more.", "A range is over the atoms of one site, which the magnetic order or its distortion makes unlike.", "A Bader charge is not an oxidation state: in a salt it's usually smaller, and in an alloy it also counts how the atoms share the space.", "Our own script averages the atoms' charges, and gives any maximum of the density on a bond between two like atoms of a non-metal or metalloid to those atoms.", "Electrons between the atoms, as in an electride, count as an atom's unless the density has a maximum there.", "The remaining notes are on the crystal's structure and ground state.", "r²SCAN puts the magnetic metals Cr, Fe and Co too low in energy beside many of their compounds, so one that has been made can seem unstable, most of all where that element is among its competing phases.", "r²SCAN can give a metal moments that are too large, or that the real one lacks, and can choose the wrong order."], "caution": "The crystal's structure or ground state is in some doubt; see the notes after the results.", "structure": {"cell": {"a": 6.26, "b": 6.453, "c": 6.427, "beta": 109.39}, "sites": [["Sc", "4e", 0.3105, 0.1787, 0.4453], ["Fe", "2a", 0, 0, 0], ["Fe", "4e", 0.2628, 0.6223, 0.2385], ["Si", "4e", 0.0297, 0.6499, 0.8719], ["Si", "4e", 0.3884, 0.5646, 0.6258]], "relaxed_in": "r²SCAN", "starting_structure": "a calculated one from the Alexandria database"}, "values": {"mean_charges_e": {"Sc": 1.49, "Fe": -0.29, "Si": -0.53}, "charges_of_unlike_sites_e": {"Fe1": -0.2, "Fe2": -0.34, "Si1": -0.44, "Si2": {"from": -0.67, "to": -0.56}}, "mean_basin_volumes_Å3": {"Sc": 10.2, "Fe": 12.8, "Si": 15.9}}, "ground_state": {"method": "r²SCAN", "program": "our DFT code", "energy_above_hull_meV_per_atom": 104, "magnetic_order": "antiferromagnetic"}, "notes_on_the_results": {"notes": ["The remaining notes are on the crystal's structure and ground state.", "In its magnetic order, a distortion strains the crystal by up to 1.7% and shifts atoms by up to 0.08 Å, which is averaged out in the structure that is given."]}, "run_times": {"this_property": ["Our DFT code, r²SCAN single point with Bader charges (36 atoms, 176 k-points, spin-polarised): 7.4 min on 16 vCPUs (Intel Xeon)."]}}